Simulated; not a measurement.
{"formula": "V5Ga4", "space_group": "I4/mmm", "property": "relaxed structure and formation energy", "method": {"name": "r²SCAN", "program": "dft", "known_error": "On magnetic metals in our tests, it missed measured formation enthalpies by 0.08 eV per atom and volumes by 2% on average. Its competing phases and elements may have used any of our builds. Put on one zero, their energies agreed within 0.13 meV per atom in nine of ten, but about one magnetic run in fifty ended in another state."}, "notes": ["A learned potential took the relaxation's first steps, and DFT finished it. No distortion of lower symmetry was looked for, except any that an order of spins or orbitals brings, so the crystal may be unstable against one.", "The hull is built from a list of measured and predicted phases of these elements, in the same method. Most of those were relaxed by a learned potential and then loosely by DFT, which in a few left the potential's cell as it was.", "In our tests the cohesive energies of 22 transition metals missed by 0.4 eV per atom on average, and a compound carries its elements' errors in proportion.", "The states at the Fermi level are averaged over about 0.1 eV.", "A label such as V1 counts that element's sites, in the structure's order.", "The formation energy is relative to bcc V and α-Ga.", "r²SCAN can give a metal moments that are too large, or that the real one lacks, and can choose the wrong order."], "caution": "Some of these results are doubtful; see the notes after them.", "structure": {"cell": {"a": 8.786, "c": 3.285}, "sites": [["V", "2a", 0, 0, 0], ["V", "8i", 0.3328, 0, 0], ["Ga", "8h", 0.3318, 0.3318, 0]], "relaxed_in": "r²SCAN", "before_relaxation": {"source": "a calculated one from the Alexandria database", "space_group": "I4/mmm", "cell": {"a": 8.686, "c": 3.351}, "sites": [["V", "2a", 0, 0, 0], ["V", "8i", 0.335, 0, 0], ["Ga", "8h", 0.3323, 0.3323, 0]]}}, "values": {"formation_energy_eV_per_atom": -0.222, "energy_above_hull_meV_per_atom": 74, "cohesive_energy_eV_per_atom": 4.08, "band_gap_eV": 0.0, "states_at_fermi_level_per_eV_per_atom": 0.3, "unenhanced_sommerfeld_coefficient_mJ_per_K2_per_mol_of_atoms": 0.7, "density_g_per_cm3": 6.99, "volume_Å3_per_atom": 14.09, "magnetic_order": "ferrimagnetic", "kind_of_order_is_decided_in_this_method": true, "net_moment_μB_per_formula_unit": 0.93, "dimensions_of_bonding": 3, "is_polar": false, "nearest_neighbours_Å": {"Ga–Ga": 2.61, "V–Ga": 2.64}, "neighbours": {"V1": "8 Ga at 2.66 Å and 6 V (4 at 2.92 and 2 at 3.29 Å)", "V2": "6 Ga (4 at 2.64 and 2 at 2.92 Å) and 8 V at 2.65 to 3.29 Å", "Ga": "4 Ga (2 at 2.61 and 2 at 2.96 Å) and 8 V (4 at 2.64, 2 at 2.66 and 2 at 2.92 Å)"}, "lowest_mixture_of_other_formulas": [{"formula": "VGa", "space_group": "P4/mmm", "share_of_atoms": 0.778, "formation_energy_eV_per_atom": -0.301, "structure_is_by_analogy": true}, {"formula": "V3Ga", "space_group": "Fm-3m", "share_of_atoms": 0.222, "formation_energy_eV_per_atom": -0.278, "structure_is_from": "our own calculations"}], "energy_above_that_mixture_meV_per_atom": 74}, "notes_on_the_results": {"notes": ["Another structure of this formula, one built by analogy with a form of Nb₅Ga₄, in space group P6_3/mcm, lies 31 meV per atom below the crystal. That structure has a formation energy of −0.253 eV per atom and 14.3 Å³ per atom, and is listed with 18 atoms in its primitive cell. On its own mesh of k-points, that structure's gap is zero in r²SCAN.", "In its magnetic order, a distortion strains the crystal by up to 2.0% and shifts atoms by up to 0.07 Å, which is averaged out in the structure that is given.", "It has no gap, as the valence and conduction bands overlap, by at least 0.54 eV."]}, "run_times": {"relaxation_and_ground_state": ["The learned potential PET-OMat, first guess at the structure, which DFT may not use (9 atoms): 8 s on 4 vCPUs (Intel Xeon).", "r²SCAN single point, 17 runs (9 atoms): from 13 s (375 k-points, light settings) to 58 s (768 k-points, spin-polarised) on 4 vCPUs, summing to 9.3 min.", "r²SCAN single point, 9 runs (spin-polarised): from 7 s (18 atoms, 192 k-points, light settings) to 27 s (18 atoms, 384 k-points) on 16 vCPUs (AMD EPYC), summing to 2.1 min.", "r²SCAN relaxation, 6 runs (spin-polarised): from 16 s (9 atoms, 375 k-points, 7 steps) to 26 s (9 atoms, 375 k-points, 8 steps) on 16 vCPUs, summing to 1.9 min.", "r²SCAN single point (9 atoms, 81 k-points, spin-polarised): 31 s on 4 vCPUs (Intel Xeon).", "r²SCAN single point with band energies, 5 runs (9 atoms, 768 k-points, spin-polarised): from 9 s (bands at 15 k-points) to 80 s (bands at 282 k-points) on 16 vCPUs, summing to 2.8 min.", "Together these used 2.5 vCPU-hours."]}}